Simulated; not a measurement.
{"material": "amorphous Sc₀.₆Al₀.₄O₁.₅ on 4H-SiC", "family": "amorphous insulators on GaN and silicon carbide", "design": {"channel": "4H-SiC", "host": "Sc", "guest": "Al", "share": 0.4, "nitrogen": 0}, "what": "one periodic stack of amorphous Sc₀.₆Al₀.₄O₁.₅ and 4H-SiC(0001), with two interfaces", "formula": "Al17Sc25C120H24O75Si120", "method": "Quenched from the melt with the learned potential PET-MAD, and partly relaxed in r²SCAN with the channel's inner planes held. The barriers use this stack's line-up, HSE06 edges for the channel, and dielectric-dependent PBE0 edges for the vibrating glass. The channel is two mirrored halves, whose backs are capped with hydrogen and face each other across a gap.", "check_against_measurements": {"summary": "Barriers for holes were compared with 18 photoemission values from three groups, mostly of simple oxides on GaN. A change of insulator within one group's values was 0.63 eV off, against 1.03 eV for predicting no change, but among the metal oxides alone it was hardly better than predicting no change. Barriers for electrons failed the same check (1.6 eV off, no better than no change), and oxynitrides, the interface's own dipole and the other properties are unchecked.", "properties": {"barrier for holes": {"bar": "missed, with an error in a change of 0.63 eV, where 0.5 was allowed and predicting no change gives 1.03", "least_change_taken_as_resolved": "0.65 eV"}}, "failed": {"barrier for electrons": "an error in a change of 1.63 eV, against a bar of 0.50 and 1.60 for predicting no change"}}, "known_limit": "Against 12 measured cases on GaN and SiC, ten of this method's conduction edges were within about 0.8 eV, as often high as low. MgO's was about 3 eV too low, and that of an oxide of Al and Ti 1.5 eV too high. So a change in the barrier for electrons between insulators was no better than predicting none.", "caveats": ["By our own rule, a cell is partly crystallised if its cations' strongest Bragg peak is over half a perfect crystal's. Glassy ones have 0.15 to 0.4 of it, and some lie between.", "The hybrid's gaps of these glasses can miss those of real films by about 2 eV either way. Silica's is 9.9 eV against a measured 8.9 (Afanas'ev and Stesmans, 2000), and MgO's barriers on GaN are 2.3 eV for holes and 0.1 for electrons, against a measured 1.2 and 2.8 (Supardan and colleagues, 2019)."], "quench_ps": 13.8, "partly_crystallised": false, "strongest_bragg_peak_of_the_cations": 0.345, "barriers_ev": {"electrons": 1.352, "holes": 1.963}, "r2scan_gap_at_one_k_point_ev": 3.026, "largest_force_left_ev_angstrom": 0.141, "structure_from_learned_potential": {"lattice_angstrom": [[9.228, 5.328, 0.0], [-9.228, 5.328, 0.0], [0.0, 0.0, 45.401]], "sites_fractional": [["Si", 0.0016, 0.4977, 0.6042], ["Si", 0.1664, 0.8314, 0.6039], ["Si", 0.0003, 0.9971, 0.604], ["Si", 0.1694, 0.3339, 0.603], ["Si", 0.3366, 0.6658, 0.6033], ["Si", 0.334, 0.1645, 0.6039], ["Si", 0.5018, 0.4992, 0.6027], ["Si", 0.6654, 0.8285, 0.6038], ["Si", 0.4995, 0.9952, 0.6036], ["Si", 0.6671, 0.3294, 0.6037], ["Si", 0.8309, 0.6635, 0.604], ["Si", 0.8348, 0.1648, 0.6037], ["C", 0.1688, 0.6658, 0.5904], ["C", 0.3343, 0.9986, 0.5901], ["C", 0.1671, 0.1649, 0.5903], ["C", 0.3348, 0.4988, 0.5893], ["C", 0.5015, 0.8316, 0.5895], ["C", 0.5004, 0.3315, 0.5899], ["C", 0.6665, 0.6647, 0.5893], ["C", 0.833, 0.9967, 0.5905], ["C", 0.667, 0.163, 0.59], ["C", 0.8338, 0.4981, 0.5904], ["C", 0.9992, 0.8305, 0.5901], ["C", 0.0011, 0.3306, 0.5897], ["Si", 0.167, 0.6666, 0.5485], ["Si", 0.3335, 0.9998, 0.5483], ["Si", 0.1666, 0.1662, 0.5483], ["Si", 0.3334, 0.4998, 0.5478], ["Si", 0.5003, 0.8332, 0.548], ["Si", 0.5, 0.333, 0.5482], ["Si", 0.6667, 0.6664, 0.5479], ["Si", 0.8332, 0.9994, 0.5485], ["Si", 0.6667, 0.166, 0.5483], ["Si", 0.8334, 0.4998, 0.5486], ["Si", 0.9997, 0.8327, 0.5484], ["Si", 0.0001, 0.3328, 0.5482], ["C", 0.1667, 0.5, 0.5344], ["C", 0.3333, 0.8333, 0.5344], ["C", 0.1667, 1.0, 0.5344], ["C", 0.3333, 0.3333, 0.5344], ["C", 0.5, 0.6667, 0.5344], ["C", 0.5, 0.1667, 0.5344], ["C", 0.6667, 0.5, 0.5344], ["C", 0.8333, 0.8333, 0.5344], ["C", 0.6667, 1.0, 0.5344], ["C", 0.8333, 0.3333, 0.5344], ["C", 0.0, 0.6667, 0.5344], ["C", 0.0, 0.1667, 0.5344], ["Si", 0.1667, 0.5, 0.4927], ["Si", 0.3333, 0.8333, 0.4927], ["Si", 0.1667, 1.0, 0.4927], ["Si", 0.3333, 0.3333, 0.4927], ["Si", 0.5, 0.6667, 0.4927], ["Si", 0.5, 0.1667, 0.4927], ["Si", 0.6667, 0.5, 0.4927], ["Si", 0.8333, 0.8333, 0.4927], ["Si", 0.6667, 1.0, 0.4927], ["Si", 0.8333, 0.3333, 0.4927], ["Si", 0.0, 0.6667, 0.4927], ["Si", 0.0, 0.1667, 0.4927], ["C", 0.1667, 0.6667, 0.4788], ["C", 0.3333, 0.0, 0.4788], ["C", 0.1667, 0.1667, 0.4788], ["C", 0.3333, 0.5, 0.4788], ["C", 0.5, 0.8333, 0.4788], ["C", 0.5, 0.3333, 0.4788], ["C", 0.6667, 0.6667, 0.4788], ["C", 0.8333, 0.0, 0.4788], ["C", 0.6667, 0.1667, 0.4788], ["C", 0.8333, 0.5, 0.4788], ["C", 0.0, 0.8333, 0.4788], ["C", 0.0, 0.3333, 0.4788], ["Si", 0.1667, 0.6667, 0.4372], ["Si", 0.3333, 0.0, 0.4372], ["Si", 0.1667, 0.1667, 0.4372], ["Si", 0.3333, 0.5, 0.4372], ["Si", 0.5, 0.8333, 0.4372], ["Si", 0.5, 0.3333, 0.4372], ["Si", 0.6667, 0.6667, 0.4372], ["Si", 0.8333, 0.0, 0.4372], ["Si", 0.6667, 0.1667, 0.4372], ["Si", 0.8333, 0.5, 0.4372], ["Si", 0.0, 0.8333, 0.4372], ["Si", 0.0, 0.3333, 0.4372], ["C", 1.0, 0.5, 0.4235], ["C", 0.1667, 0.8333, 0.4235], ["C", 0.0, 0.0, 0.4235], ["C", 0.1667, 0.3333, 0.4235], ["C", 0.3333, 0.6667, 0.4235], ["C", 0.3333, 0.1667, 0.4235], ["C", 0.5, 0.5, 0.4235], ["C", 0.6667, 0.8333, 0.4235], ["C", 0.5, 1.0, 0.4235], ["C", 0.6667, 0.3333, 0.4235], ["C", 0.8333, 0.6667, 0.4235], ["C", 0.8333, 0.1667, 0.4235], ["Si", 1.0, 0.5, 0.3818], ["Si", 0.1667, 0.8333, 0.3818], ["Si", 0.0, 0.0, 0.3818], ["Si", 0.1667, 0.3333, 0.3818], ["Si", 0.3333, 0.6667, 0.3818], ["Si", 0.3333, 0.1667, 0.3818], ["Si", 0.5, 0.5, 0.3818], ["Si", 0.6667, 0.8333, 0.3818], ["Si", 0.5, 1.0, 0.3818], ["Si", 0.6667, 0.3333, 0.3818], ["Si", 0.8333, 0.6667, 0.3818], ["Si", 0.8333, 0.1667, 0.3818], ["C", 0.1667, 0.6667, 0.3679], ["C", 0.3333, 0.0, 0.3679], ["C", 0.1667, 0.1667, 0.3679], ["C", 0.3333, 0.5, 0.3679], ["C", 0.5, 0.8333, 0.3679], ["C", 0.5, 0.3333, 0.3679], ["C", 0.6667, 0.6667, 0.3679], ["C", 0.8333, 0.0, 0.3679], ["C", 0.6667, 0.1667, 0.3679], ["C", 0.8333, 0.5, 0.3679], ["C", 0.0, 0.8333, 0.3679], ["C", 0.0, 0.3333, 0.3679], ["H", 0.1667, 0.6667, 0.3443], ["H", 0.3333, 0.0, 0.3443], ["H", 0.1667, 0.1667, 0.3443], ["H", 0.3333, 0.5, 0.3443], ["H", 0.5, 0.8333, 0.3443], ["H", 0.5, 0.3333, 0.3443], ["H", 0.6667, 0.6667, 0.3443], ["H", 0.8333, 0.0, 0.3443], ["H", 0.6667, 0.1667, 0.3443], ["H", 0.8333, 0.5, 0.3443], ["H", 0.0, 0.8333, 0.3443], ["H", 0.0, 0.3333, 0.3443], ["Si", 0.0049, 0.5055, 0.9995], ["Si", 0.1689, 0.8398, 0.0004], ["Si", 0.0029, 0.005, 1.0], ["Si", 0.1655, 0.3402, 0.9999], ["Si", 0.337, 0.6753, 0.9992], ["Si", 0.3353, 0.1716, 0.0007], ["Si", 0.5031, 0.5061, 0.0001], ["Si", 0.6676, 0.839, 0.9994], ["Si", 0.4986, 0.007, 0.9987], ["Si", 0.669, 0.3407, 0.0009], ["Si", 0.8371, 0.6743, 0.0004], ["Si", 0.838, 0.1751, 0.9991], ["C", 0.1685, 0.6726, 0.0136], ["C", 0.3336, 0.0043, 0.0142], ["C", 0.1686, 0.1733, 0.0135], ["C", 0.335, 0.5057, 0.0128], ["C", 0.5018, 0.8413, 0.0133], ["C", 0.5012, 0.3374, 0.0142], ["C", 0.6698, 0.6726, 0.014], ["C", 0.8361, 0.0067, 0.0129], ["C", 0.6684, 0.1714, 0.0127], ["C", 0.8372, 0.5063, 0.0135], ["C", 0.0023, 0.8383, 0.0139], ["C", 0.0009, 0.3389, 0.0143], ["Si", 0.167, 0.6677, 0.0553], ["Si", 0.3334, 0.0003, 0.0556], ["Si", 0.1669, 0.1679, 0.0553], ["Si", 0.3336, 0.501, 0.055], ["Si", 0.5002, 0.8349, 0.055], ["Si", 0.5001, 0.3339, 0.0557], ["Si", 0.6672, 0.6676, 0.0555], ["Si", 0.8338, 0.0013, 0.055], ["Si", 0.6669, 0.167, 0.055], ["Si", 0.8342, 0.5011, 0.0554], ["Si", 0.0002, 0.8339, 0.0556], ["Si", 0.0, 0.3342, 0.0556], ["C", 0.1667, 0.5, 0.0692], ["C", 0.3333, 0.8333, 0.0692], ["C", 0.1667, 1.0, 0.0692], ["C", 0.3333, 0.3333, 0.0692], ["C", 0.5, 0.6667, 0.0692], ["C", 0.5, 0.1667, 0.0692], ["C", 0.6667, 0.5, 0.0692], ["C", 0.8333, 0.8333, 0.0692], ["C", 0.6667, 1.0, 0.0692], ["C", 0.8333, 0.3333, 0.0692], ["C", 0.0, 0.6667, 0.0692], ["C", 0.0, 0.1667, 0.0692], ["Si", 0.1667, 0.5, 0.1109], ["Si", 0.3333, 0.8333, 0.1109], ["Si", 0.1667, 1.0, 0.1109], ["Si", 0.3333, 0.3333, 0.1109], ["Si", 0.5, 0.6667, 0.1109], ["Si", 0.5, 0.1667, 0.1109], ["Si", 0.6667, 0.5, 0.1109], ["Si", 0.8333, 0.8333, 0.1109], ["Si", 0.6667, 1.0, 0.1109], ["Si", 0.8333, 0.3333, 0.1109], ["Si", 0.0, 0.6667, 0.1109], ["Si", 0.0, 0.1667, 0.1109], ["C", 0.1667, 0.6667, 0.1248], ["C", 0.3333, 0.0, 0.1248], ["C", 0.1667, 0.1667, 0.1248], ["C", 0.3333, 0.5, 0.1248], ["C", 0.5, 0.8333, 0.1248], ["C", 0.5, 0.3333, 0.1248], ["C", 0.6667, 0.6667, 0.1248], ["C", 0.8333, 0.0, 0.1248], ["C", 0.6667, 0.1667, 0.1248], ["C", 0.8333, 0.5, 0.1248], ["C", 0.0, 0.8333, 0.1248], ["C", 0.0, 0.3333, 0.1248], ["Si", 0.1667, 0.6667, 0.1664], ["Si", 0.3333, 0.0, 0.1664], ["Si", 0.1667, 0.1667, 0.1664], ["Si", 0.3333, 0.5, 0.1664], ["Si", 0.5, 0.8333, 0.1664], ["Si", 0.5, 0.3333, 0.1664], ["Si", 0.6667, 0.6667, 0.1664], ["Si", 0.8333, 0.0, 0.1664], ["Si", 0.6667, 0.1667, 0.1664], ["Si", 0.8333, 0.5, 0.1664], ["Si", 0.0, 0.8333, 0.1664], ["Si", 0.0, 0.3333, 0.1664], ["C", 1.0, 0.5, 0.1801], ["C", 0.1667, 0.8333, 0.1801], ["C", 0.0, 0.0, 0.1801], ["C", 0.1667, 0.3333, 0.1801], ["C", 0.3333, 0.6667, 0.1801], ["C", 0.3333, 0.1667, 0.1801], ["C", 0.5, 0.5, 0.1801], ["C", 0.6667, 0.8333, 0.1801], ["C", 0.5, 1.0, 0.1801], ["C", 0.6667, 0.3333, 0.1801], ["C", 0.8333, 0.6667, 0.1801], ["C", 0.8333, 0.1667, 0.1801], ["Si", 1.0, 0.5, 0.2218], ["Si", 0.1667, 0.8333, 0.2218], ["Si", 0.0, 0.0, 0.2218], ["Si", 0.1667, 0.3333, 0.2218], ["Si", 0.3333, 0.6667, 0.2218], ["Si", 0.3333, 0.1667, 0.2218], ["Si", 0.5, 0.5, 0.2218], ["Si", 0.6667, 0.8333, 0.2218], ["Si", 0.5, 1.0, 0.2218], ["Si", 0.6667, 0.3333, 0.2218], ["Si", 0.8333, 0.6667, 0.2218], ["Si", 0.8333, 0.1667, 0.2218], ["C", 0.1667, 0.6667, 0.2357], ["C", 0.3333, 0.0, 0.2357], ["C", 0.1667, 0.1667, 0.2357], ["C", 0.3333, 0.5, 0.2357], ["C", 0.5, 0.8333, 0.2357], ["C", 0.5, 0.3333, 0.2357], ["C", 0.6667, 0.6667, 0.2357], ["C", 0.8333, 0.0, 0.2357], ["C", 0.6667, 0.1667, 0.2357], ["C", 0.8333, 0.5, 0.2357], ["C", 0.0, 0.8333, 0.2357], ["C", 0.0, 0.3333, 0.2357], ["H", 0.1667, 0.6667, 0.2593], ["H", 0.3333, 0.0, 0.2593], ["H", 0.1667, 0.1667, 0.2593], ["H", 0.3333, 0.5, 0.2593], ["H", 0.5, 0.8333, 0.2593], ["H", 0.5, 0.3333, 0.2593], ["H", 0.6667, 0.6667, 0.2593], ["H", 0.8333, 0.0, 0.2593], ["H", 0.6667, 0.1667, 0.2593], ["H", 0.8333, 0.5, 0.2593], ["H", 0.0, 0.8333, 0.2593], ["H", 0.0, 0.3333, 0.2593], ["Sc", 0.689, 0.2052, 0.9366], ["O", 0.4938, 0.9792, 0.6401], ["O", 0.1633, 0.0067, 0.9198], ["Al", 0.6598, 0.4705, 0.8399], ["O", 0.8213, 0.8086, 0.6857], ["Sc", 0.7922, 0.8681, 0.8244], ["O", 0.654, 0.3126, 0.6394], ["O", 0.488, 0.1682, 0.9125], ["Al", 0.4932, 0.0177, 0.8926], ["O", 0.1325, 0.7362, 0.7989], ["O", 0.5031, 0.0175, 0.8558], ["O", 0.0212, 0.5047, 0.9634], ["Al", 0.3337, 0.0229, 0.9407], ["O", 0.1448, 0.708, 0.8633], ["Al", 0.4945, 0.8135, 0.6669], ["O", 0.872, 0.8647, 0.9154], ["Al", 0.1708, 0.8534, 0.8859], ["O", 0.3234, 0.8888, 0.9106], ["Sc", 0.193, 0.3934, 0.8816], ["O", 0.5989, 0.7295, 0.8915], ["Sc", 0.9842, 0.2599, 0.8243], ["O", 0.1744, 0.6182, 0.7409], ["O", 0.8595, 0.35, 0.9151], ["O", 0.5027, 0.5042, 0.6396], ["O", 0.1644, 0.838, 0.6397], ["O", 0.3341, 0.6861, 0.9637], ["O", 0.0241, 0.7253, 0.9116], ["Sc", 0.0429, 0.4051, 0.7587], ["O", 0.8135, 0.5358, 0.8627], ["O", 0.3333, 0.1653, 0.6404], ["O", 0.5861, 0.095, 0.7978], ["O", 0.6462, 0.9707, 0.6841], ["O", 0.1854, 0.3478, 0.6398], ["Sc", 0.187, 0.6755, 0.9377], ["Al", 0.0981, 0.8776, 0.804], ["Al", 0.6125, 0.0071, 0.8288], ["O", 0.3341, 0.5625, 0.8544], ["O", 0.8332, 0.3227, 0.6906], ["O", 0.6642, 0.8387, 0.9642], ["Al", 0.0042, 0.3459, 0.9372], ["O", 0.342, 0.8091, 0.6871], ["Sc", 0.0082, 0.351, 0.6683], ["O", 0.0328, 0.4165, 0.855], ["O", 0.2044, 0.5071, 0.6883], ["O", 0.6634, 0.5093, 0.6893], ["Sc", 0.3369, 0.4981, 0.7863], ["Sc", 0.1984, 0.6196, 0.8298], ["O", 0.1383, 0.5022, 0.9125], ["Al", 0.253, 0.744, 0.7696], ["Sc", 0.3287, 0.9787, 0.6704], ["Sc", 0.9962, 0.8019, 0.6695], ["O", 0.8954, 0.8743, 0.8601], ["O", 0.5061, 0.3259, 0.8584], ["Al", 0.5385, 0.4091, 0.779], ["Al", 0.4925, 0.3307, 0.8973], ["O", 0.8174, 0.6676, 0.6399], ["O", 0.6851, 0.4384, 0.8031], ["Al", 0.1891, 0.6583, 0.7026], ["Sc", 0.189, 0.2021, 0.9382], ["O", 0.8664, 0.4365, 0.7482], ["Al", 0.6702, 0.6591, 0.6669], ["Sc", 0.7764, 0.6917, 0.8843], ["O", 0.3308, 0.1632, 0.9642], ["Sc", 0.3886, 0.4911, 0.7206], ["Sc", 0.1667, 0.1602, 0.6701], ["Sc", 0.6906, 0.8788, 0.9229], ["O", 0.2273, 0.399, 0.7486], ["O", 0.1606, 0.9863, 0.6876], ["Sc", 0.9674, 0.5178, 0.884], ["O", 0.5415, 0.2716, 0.7585], ["O", 0.6467, 0.49, 0.9114], ["O", 0.0149, 0.9985, 0.9643], ["O", 0.8397, 0.6745, 0.9629], ["O", 0.0012, 0.9991, 0.6405], ["O", 0.041, 0.2138, 0.911], ["Al", 0.3395, 0.5062, 0.661], ["O", 0.0213, 0.6535, 0.6945], ["O", 0.3435, 0.3561, 0.6857], ["O", 0.0013, 0.1686, 0.6868], ["O", 0.3285, 0.9077, 0.7522], ["O", 0.3259, 0.3226, 0.9043], ["O", 0.498, 0.161, 0.6872], ["O", 0.6575, 0.8162, 0.6404], ["O", 0.3951, 0.3585, 0.805], ["O", 0.498, 0.6507, 0.6839], ["O", 0.1928, 0.0019, 0.8637], ["O", 0.1347, 0.4409, 0.8008], ["Sc", 0.7327, 0.2999, 0.7793], ["O", 0.3593, 0.6638, 0.6392], ["Al", 0.6739, 0.515, 0.9489], ["Sc", 0.5131, 0.3335, 0.6677], ["O", 0.6747, 0.3591, 0.9644], ["O", 0.9382, 0.8709, 0.7985], ["O", 0.487, 0.0284, 0.9628], ["O", 0.8053, 0.0696, 0.8323], ["O", 0.0059, 0.4887, 0.6393], ["Sc", 0.0398, 0.0426, 0.8826], ["Al", 0.0011, 0.8508, 0.9395], ["Al", 0.5198, 0.6836, 0.856], ["O", 0.1702, 0.8493, 0.963], ["O", 0.6451, 0.6294, 0.8429], ["O", 0.5779, 0.8256, 0.8307], ["O", 0.511, 0.5304, 0.7575], ["O", 0.1457, 0.3332, 0.9637], ["O", 0.5215, 0.507, 0.9647], ["Sc", 0.6668, 0.1576, 0.6689], ["O", 0.3501, 0.6913, 0.7932], ["O", 0.255, 0.048, 0.8034], ["Sc", 0.8319, 0.9887, 0.6705], ["O", 0.8363, 0.1648, 0.6403], ["Sc", 0.305, 0.1924, 0.8367], ["Sc", 0.8296, 0.4882, 0.7087], ["Sc", 0.4151, 0.0738, 0.7753], ["O", 0.1324, 0.2172, 0.8504], ["O", 0.8474, 0.1972, 0.9626], ["O", 0.8888, 0.2536, 0.7847], ["O", 0.6422, 0.0295, 0.9111]]}, "structure_after_r2scan": {"lattice_angstrom": [[9.228, 5.328, 0.0], [-9.228, 5.328, 0.0], [0.0, 0.0, 45.401]], "sites_fractional": [["Si", 0.9974, 0.4974, 0.6041], ["Si", 0.1624, 0.8302, 0.6042], ["Si", 0.9966, 0.9967, 0.6043], ["Si", 0.166, 0.3337, 0.6034], ["Si", 0.3332, 0.6644, 0.6037], ["Si", 0.3299, 0.1638, 0.6039], ["Si", 0.4991, 0.4993, 0.6029], ["Si", 0.6623, 0.8278, 0.6037], ["Si", 0.4951, 0.9936, 0.6037], ["Si", 0.6636, 0.3288, 0.6035], ["Si", 0.8272, 0.662, 0.6041], ["Si", 0.8307, 0.1638, 0.6038], ["C", 0.1661, 0.6652, 0.5905], ["C", 0.3306, 0.9977, 0.5903], ["C", 0.1637, 0.1647, 0.5905], ["C", 0.3321, 0.4982, 0.5896], ["C", 0.4981, 0.8305, 0.5897], ["C", 0.4971, 0.3311, 0.5901], ["C", 0.6639, 0.6643, 0.5893], ["C", 0.8299, 0.9963, 0.5906], ["C", 0.6632, 0.162, 0.5901], ["C", 0.8302, 0.4973, 0.5902], ["C", 0.9958, 0.8298, 0.5904], ["C", 0.998, 0.3301, 0.5899], ["Si", 0.1667, 0.6666, 0.5486], ["Si", 0.3329, 0.9996, 0.5485], ["Si", 0.166, 0.1662, 0.5485], ["Si", 0.333, 0.4997, 0.5481], ["Si", 0.4997, 0.8329, 0.5482], ["Si", 0.4994, 0.333, 0.5483], ["Si", 0.6663, 0.6663, 0.548], ["Si", 0.8326, 0.9992, 0.5485], ["Si", 0.6661, 0.1657, 0.5484], ["Si", 0.8328, 0.4996, 0.5485], ["Si", 0.999, 0.8325, 0.5486], ["Si", 0.9996, 0.3326, 0.5483], ["C", 0.1667, 0.5, 0.5344], ["C", 0.3333, 0.8333, 0.5344], ["C", 0.1667, 1.0, 0.5344], ["C", 0.3333, 0.3333, 0.5344], ["C", 0.5, 0.6667, 0.5344], ["C", 0.5, 0.1667, 0.5344], ["C", 0.6667, 0.5, 0.5344], ["C", 0.8333, 0.8333, 0.5344], ["C", 0.6667, 1.0, 0.5344], ["C", 0.8333, 0.3333, 0.5344], ["C", 0.0, 0.6667, 0.5344], ["C", 0.0, 0.1667, 0.5344], ["Si", 0.1667, 0.5, 0.4927], ["Si", 0.3333, 0.8333, 0.4927], ["Si", 0.1667, 1.0, 0.4927], ["Si", 0.3333, 0.3333, 0.4927], ["Si", 0.5, 0.6667, 0.4927], ["Si", 0.5, 0.1667, 0.4927], ["Si", 0.6667, 0.5, 0.4927], ["Si", 0.8333, 0.8333, 0.4927], ["Si", 0.6667, 1.0, 0.4927], ["Si", 0.8333, 0.3333, 0.4927], ["Si", 0.0, 0.6667, 0.4927], ["Si", 0.0, 0.1667, 0.4927], ["C", 0.1667, 0.6667, 0.4788], ["C", 0.3333, 0.0, 0.4788], ["C", 0.1667, 0.1667, 0.4788], ["C", 0.3333, 0.5, 0.4788], ["C", 0.5, 0.8333, 0.4788], ["C", 0.5, 0.3333, 0.4788], ["C", 0.6667, 0.6667, 0.4788], ["C", 0.8333, 0.0, 0.4788], ["C", 0.6667, 0.1667, 0.4788], ["C", 0.8333, 0.5, 0.4788], ["C", 0.0, 0.8333, 0.4788], ["C", 0.0, 0.3333, 0.4788], ["Si", 0.1667, 0.6667, 0.4372], ["Si", 0.3333, 0.0, 0.4372], ["Si", 0.1667, 0.1667, 0.4372], ["Si", 0.3333, 0.5, 0.4372], ["Si", 0.5, 0.8333, 0.4372], ["Si", 0.5, 0.3333, 0.4372], ["Si", 0.6667, 0.6667, 0.4372], ["Si", 0.8333, 0.0, 0.4372], ["Si", 0.6667, 0.1667, 0.4372], ["Si", 0.8333, 0.5, 0.4372], ["Si", 0.0, 0.8333, 0.4372], ["Si", 0.0, 0.3333, 0.4372], ["C", 1.0, 0.5, 0.4235], ["C", 0.1667, 0.8333, 0.4235], ["C", 0.0, 0.0, 0.4235], ["C", 0.1667, 0.3333, 0.4235], ["C", 0.3333, 0.6667, 0.4235], ["C", 0.3333, 0.1667, 0.4235], ["C", 0.5, 0.5, 0.4235], ["C", 0.6667, 0.8333, 0.4235], ["C", 0.5, 1.0, 0.4235], ["C", 0.6667, 0.3333, 0.4235], ["C", 0.8333, 0.6667, 0.4235], ["C", 0.8333, 0.1667, 0.4235], ["Si", 1.0, 0.5, 0.3818], ["Si", 0.1667, 0.8333, 0.3818], ["Si", 0.0, 0.0, 0.3818], ["Si", 0.1667, 0.3333, 0.3818], ["Si", 0.3333, 0.6667, 0.3818], ["Si", 0.3333, 0.1667, 0.3818], ["Si", 0.5, 0.5, 0.3818], ["Si", 0.6667, 0.8333, 0.3818], ["Si", 0.5, 1.0, 0.3818], ["Si", 0.6667, 0.3333, 0.3818], ["Si", 0.8333, 0.6667, 0.3818], ["Si", 0.8333, 0.1667, 0.3818], ["C", 0.1667, 0.6667, 0.3679], ["C", 0.3333, 0.0, 0.3679], ["C", 0.1667, 0.1667, 0.3679], ["C", 0.3333, 0.5, 0.3679], ["C", 0.5, 0.8333, 0.3679], ["C", 0.5, 0.3333, 0.3679], ["C", 0.6667, 0.6667, 0.3679], ["C", 0.8333, 0.0, 0.3679], ["C", 0.6667, 0.1667, 0.3679], ["C", 0.8333, 0.5, 0.3679], ["C", 0.0, 0.8333, 0.3679], ["C", 0.0, 0.3333, 0.3679], ["H", 0.1667, 0.6667, 0.3443], ["H", 0.3333, 0.0, 0.3443], ["H", 0.1667, 0.1667, 0.3443], ["H", 0.3333, 0.5, 0.3443], ["H", 0.5, 0.8333, 0.3443], ["H", 0.5, 0.3333, 0.3443], ["H", 0.6667, 0.6667, 0.3443], ["H", 0.8333, 0.0, 0.3443], ["H", 0.6667, 0.1667, 0.3443], ["H", 0.8333, 0.5, 0.3443], ["H", 0.0, 0.8333, 0.3443], ["H", 0.0, 0.3333, 0.3443], ["Si", 0.0049, 0.5012, 0.9996], ["Si", 0.1692, 0.836, 0.0004], ["Si", 0.0037, 0.001, 0.9996], ["Si", 0.1658, 0.3357, 0.9998], ["Si", 0.3379, 0.6717, 0.9992], ["Si", 0.3361, 0.1677, 0.0003], ["Si", 0.504, 0.5029, 0.9999], ["Si", 0.6683, 0.8357, 0.9993], ["Si", 0.499, 0.0031, 0.9988], ["Si", 0.6693, 0.3368, 0.0009], ["Si", 0.8373, 0.6703, 0.0006], ["Si", 0.8387, 0.171, 0.9994], ["C", 0.169, 0.6694, 0.0135], ["C", 0.334, 0.0012, 0.0141], ["C", 0.1694, 0.1698, 0.0133], ["C", 0.3354, 0.5022, 0.0126], ["C", 0.5027, 0.838, 0.0132], ["C", 0.5014, 0.3341, 0.0141], ["C", 0.6701, 0.6699, 0.0139], ["C", 0.8371, 0.0032, 0.0128], ["C", 0.6689, 0.1682, 0.0126], ["C", 0.8375, 0.5028, 0.0135], ["C", 0.0027, 0.8349, 0.0139], ["C", 0.0017, 0.3355, 0.0143], ["Si", 0.1669, 0.6671, 0.0552], ["Si", 0.3334, 0.9998, 0.0555], ["Si", 0.1671, 0.1673, 0.0552], ["Si", 0.3337, 0.5003, 0.0549], ["Si", 0.5003, 0.8343, 0.0549], ["Si", 0.4999, 0.3332, 0.0555], ["Si", 0.6672, 0.6673, 0.0553], ["Si", 0.834, 0.0007, 0.0549], ["Si", 0.6669, 0.1664, 0.055], ["Si", 0.8342, 0.5005, 0.0554], ["Si", 0.0002, 0.8333, 0.0555], ["Si", 0.0001, 0.3336, 0.0555], ["C", 0.1667, 0.5, 0.0692], ["C", 0.3333, 0.8333, 0.0692], ["C", 0.1667, 1.0, 0.0692], ["C", 0.3333, 0.3333, 0.0692], ["C", 0.5, 0.6667, 0.0692], ["C", 0.5, 0.1667, 0.0692], ["C", 0.6667, 0.5, 0.0692], ["C", 0.8333, 0.8333, 0.0692], ["C", 0.6667, 1.0, 0.0692], ["C", 0.8333, 0.3333, 0.0692], ["C", 0.0, 0.6667, 0.0692], ["C", 0.0, 0.1667, 0.0692], ["Si", 0.1667, 0.5, 0.1109], ["Si", 0.3333, 0.8333, 0.1109], ["Si", 0.1667, 1.0, 0.1109], ["Si", 0.3333, 0.3333, 0.1109], ["Si", 0.5, 0.6667, 0.1109], ["Si", 0.5, 0.1667, 0.1109], ["Si", 0.6667, 0.5, 0.1109], ["Si", 0.8333, 0.8333, 0.1109], ["Si", 0.6667, 1.0, 0.1109], ["Si", 0.8333, 0.3333, 0.1109], ["Si", 0.0, 0.6667, 0.1109], ["Si", 0.0, 0.1667, 0.1109], ["C", 0.1667, 0.6667, 0.1248], ["C", 0.3333, 0.0, 0.1248], ["C", 0.1667, 0.1667, 0.1248], ["C", 0.3333, 0.5, 0.1248], ["C", 0.5, 0.8333, 0.1248], ["C", 0.5, 0.3333, 0.1248], ["C", 0.6667, 0.6667, 0.1248], ["C", 0.8333, 0.0, 0.1248], ["C", 0.6667, 0.1667, 0.1248], ["C", 0.8333, 0.5, 0.1248], ["C", 0.0, 0.8333, 0.1248], ["C", 0.0, 0.3333, 0.1248], ["Si", 0.1667, 0.6667, 0.1664], ["Si", 0.3333, 0.0, 0.1664], ["Si", 0.1667, 0.1667, 0.1664], ["Si", 0.3333, 0.5, 0.1664], ["Si", 0.5, 0.8333, 0.1664], ["Si", 0.5, 0.3333, 0.1664], ["Si", 0.6667, 0.6667, 0.1664], ["Si", 0.8333, 0.0, 0.1664], ["Si", 0.6667, 0.1667, 0.1664], ["Si", 0.8333, 0.5, 0.1664], ["Si", 0.0, 0.8333, 0.1664], ["Si", 0.0, 0.3333, 0.1664], ["C", 1.0, 0.5, 0.1801], ["C", 0.1667, 0.8333, 0.1801], ["C", 0.0, 0.0, 0.1801], ["C", 0.1667, 0.3333, 0.1801], ["C", 0.3333, 0.6667, 0.1801], ["C", 0.3333, 0.1667, 0.1801], ["C", 0.5, 0.5, 0.1801], ["C", 0.6667, 0.8333, 0.1801], ["C", 0.5, 1.0, 0.1801], ["C", 0.6667, 0.3333, 0.1801], ["C", 0.8333, 0.6667, 0.1801], ["C", 0.8333, 0.1667, 0.1801], ["Si", 1.0, 0.5, 0.2218], ["Si", 0.1667, 0.8333, 0.2218], ["Si", 0.0, 0.0, 0.2218], ["Si", 0.1667, 0.3333, 0.2218], ["Si", 0.3333, 0.6667, 0.2218], ["Si", 0.3333, 0.1667, 0.2218], ["Si", 0.5, 0.5, 0.2218], ["Si", 0.6667, 0.8333, 0.2218], ["Si", 0.5, 1.0, 0.2218], ["Si", 0.6667, 0.3333, 0.2218], ["Si", 0.8333, 0.6667, 0.2218], ["Si", 0.8333, 0.1667, 0.2218], ["C", 0.1667, 0.6667, 0.2357], ["C", 0.3333, 0.0, 0.2357], ["C", 0.1667, 0.1667, 0.2357], ["C", 0.3333, 0.5, 0.2357], ["C", 0.5, 0.8333, 0.2357], ["C", 0.5, 0.3333, 0.2357], ["C", 0.6667, 0.6667, 0.2357], ["C", 0.8333, 0.0, 0.2357], ["C", 0.6667, 0.1667, 0.2357], ["C", 0.8333, 0.5, 0.2357], ["C", 0.0, 0.8333, 0.2357], ["C", 0.0, 0.3333, 0.2357], ["H", 0.1667, 0.6667, 0.2593], ["H", 0.3333, 0.0, 0.2593], ["H", 0.1667, 0.1667, 0.2593], ["H", 0.3333, 0.5, 0.2593], ["H", 0.5, 0.8333, 0.2593], ["H", 0.5, 0.3333, 0.2593], ["H", 0.6667, 0.6667, 0.2593], ["H", 0.8333, 0.0, 0.2593], ["H", 0.6667, 0.1667, 0.2593], ["H", 0.8333, 0.5, 0.2593], ["H", 0.0, 0.8333, 0.2593], ["H", 0.0, 0.3333, 0.2593], ["Sc", 0.6894, 0.1953, 0.9373], ["O", 0.4862, 0.9758, 0.6403], ["O", 0.1673, 0.9988, 0.9181], ["Al", 0.6755, 0.4676, 0.8403], ["O", 0.8119, 0.8039, 0.6855], ["Sc", 0.8006, 0.8665, 0.824], ["O", 0.6481, 0.3121, 0.6393], ["O", 0.4908, 0.1607, 0.9123], ["Al", 0.4989, 0.0124, 0.8921], ["O", 0.152, 0.7449, 0.8048], ["O", 0.513, 0.0213, 0.8553], ["O", 0.0216, 0.4974, 0.9634], ["Al", 0.3367, 0.0155, 0.9402], ["O", 0.1572, 0.6801, 0.8661], ["Al", 0.4846, 0.8123, 0.6672], ["O", 0.873, 0.8476, 0.9168], ["Al", 0.1712, 0.8267, 0.8859], ["O", 0.3289, 0.8827, 0.9101], ["Sc", 0.1982, 0.3819, 0.8818], ["O", 0.5985, 0.715, 0.8924], ["Sc", 0.0011, 0.2488, 0.8223], ["O", 0.1673, 0.6219, 0.7431], ["O", 0.8608, 0.3362, 0.9151], ["O", 0.5028, 0.5065, 0.6399], ["O", 0.1574, 0.8364, 0.64], ["O", 0.3356, 0.6812, 0.9637], ["O", 0.0295, 0.7129, 0.9124], ["Sc", 0.0684, 0.4069, 0.7565], ["O", 0.8259, 0.5349, 0.8636], ["O", 0.3263, 0.1643, 0.6405], ["O", 0.5969, 0.0885, 0.7966], ["O", 0.6379, 0.9681, 0.6842], ["O", 0.1789, 0.3478, 0.6403], ["Sc", 0.186, 0.6628, 0.9379], ["Al", 0.1271, 0.8886, 0.8183], ["Al", 0.6184, 0.0021, 0.8284], ["O", 0.3429, 0.5474, 0.8541], ["O", 0.8204, 0.3236, 0.6896], ["O", 0.6671, 0.8363, 0.9641], ["Al", 0.0047, 0.3355, 0.9379], ["O", 0.3324, 0.8069, 0.6878], ["Sc", 0.9965, 0.3507, 0.6677], ["O", 0.0382, 0.3994, 0.8536], ["O", 0.183, 0.5055, 0.6876], ["O", 0.6406, 0.5062, 0.6924], ["Sc", 0.3677, 0.5156, 0.7839], ["Sc", 0.2084, 0.6058, 0.8294], ["O", 0.1387, 0.4865, 0.913], ["Al", 0.2519, 0.7481, 0.772], ["Sc", 0.3197, 0.9763, 0.6706], ["Sc", 0.9889, 0.7986, 0.6701], ["O", 0.8751, 0.8767, 0.8632], ["O", 0.5192, 0.325, 0.8589], ["Al", 0.567, 0.4136, 0.7796], ["Al", 0.4987, 0.3249, 0.8977], ["O", 0.8107, 0.6626, 0.6402], ["O", 0.7043, 0.4288, 0.8043], ["Al", 0.1799, 0.657, 0.7043], ["Sc", 0.1882, 0.191, 0.9381], ["O", 0.8788, 0.4258, 0.7471], ["Al", 0.6623, 0.6585, 0.6653], ["Sc", 0.7785, 0.6831, 0.8851], ["O", 0.3319, 0.1559, 0.9637], ["Sc", 0.4527, 0.5031, 0.7194], ["Sc", 0.1592, 0.1612, 0.6706], ["Sc", 0.6949, 0.8698, 0.9227], ["O", 0.2752, 0.4352, 0.7452], ["O", 0.1521, 0.985, 0.6877], ["Sc", 0.9716, 0.4978, 0.8836], ["O", 0.5613, 0.2755, 0.7578], ["O", 0.651, 0.4832, 0.9118], ["O", 0.0198, 0.9929, 0.9639], ["O", 0.8424, 0.6683, 0.9632], ["O", 0.9948, 0.9989, 0.6407], ["O", 0.043, 0.1997, 0.9104], ["Al", 0.3238, 0.504, 0.6635], ["O", 0.0098, 0.651, 0.6963], ["O", 0.338, 0.3574, 0.6857], ["O", 0.9927, 0.168, 0.687], ["O", 0.334, 0.9085, 0.7533], ["O", 0.3294, 0.3115, 0.9039], ["O", 0.4893, 0.16, 0.6868], ["O", 0.6529, 0.8141, 0.6405], ["O", 0.4172, 0.3656, 0.8036], ["O", 0.4912, 0.6508, 0.6845], ["O", 0.1582, 0.9399, 0.8586], ["O", 0.1595, 0.4301, 0.7993], ["Sc", 0.7494, 0.289, 0.7784], ["O", 0.3544, 0.6621, 0.6399], ["Al", 0.6765, 0.5095, 0.9493], ["Sc", 0.5042, 0.3308, 0.6663], ["O", 0.6755, 0.3525, 0.9643], ["O", 0.9714, 0.8848, 0.8063], ["O", 0.4879, 0.0223, 0.9628], ["O", 0.8117, 0.0675, 0.8298], ["O", 0.9962, 0.4895, 0.6391], ["Sc", 0.0426, 0.0293, 0.8821], ["Al", 0.0058, 0.8408, 0.9401], ["Al", 0.5272, 0.6748, 0.8563], ["O", 0.1704, 0.843, 0.9628], ["O", 0.6541, 0.6228, 0.8427], ["O", 0.5816, 0.8201, 0.8321], ["O", 0.5558, 0.5459, 0.7589], ["O", 0.1451, 0.3241, 0.9634], ["O", 0.5242, 0.5027, 0.9646], ["Sc", 0.6575, 0.1548, 0.6687], ["O", 0.3564, 0.6921, 0.7928], ["O", 0.2831, 0.0558, 0.807], ["Sc", 0.8244, 0.9865, 0.6706], ["O", 0.8282, 0.1617, 0.6403], ["Sc", 0.3291, 0.2142, 0.8346], ["Sc", 0.8207, 0.4827, 0.7107], ["Sc", 0.4253, 0.0764, 0.7754], ["O", 0.1444, 0.2052, 0.8506], ["O", 0.8489, 0.1908, 0.9629], ["O", 0.9122, 0.252, 0.7826], ["O", 0.6442, 0.0204, 0.9114]]}, "definitions": "The barrier for holes is the channel's valence edge less the insulator's, and that for electrons is the insulator's conduction edge less the channel's. By our own rule, the glass's valence edge passes over one filled level for every 20 anions, which in oxides usually puts it 0.2 to 0.7 eV under the highest, and with nitrogen can put it further. Its conduction edge passes over up to as many empty levels that are spread over fewer than ten atoms.", "run_times": ["r²SCAN and HSE06 on the channel's crystal (8 atoms): 8 s on 16 vCPUs (Intel Xeon).", "melt, quench and vibrations of the glass with PET-MAD, 6 runs (115 atoms): 2,468 to 2,528 s each on 4 vCPUs (AMD EPYC).", "r²SCAN relaxation of the glass in the DFT code, 6 runs (115 atoms): 87 to 407 s each on 16 vCPUs (AMD EPYC, Intel Xeon).", "levels of the glass in the DFT code, once with HSE06 and twice with dielectric-dependent PBE0, 6 runs (115 atoms): 326 to 812 s each on 16 vCPUs (AMD EPYC, Intel Xeon).", "melt and quench of the insulator on the channel with PET-MAD, 10 runs (285 atoms): 1,227 to 1,672 s each on 16 vCPUs (AMD EPYC).", "r²SCAN relaxation of the stack in the DFT code, 10 runs (381 atoms): 193 to 464 s each on 16 vCPUs (AMD EPYC, Intel Xeon)."]}